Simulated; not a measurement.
{"formula": "LaMgN3", "space_group": "P-1", "property": "Bader charges", "method": {"name": "r²SCAN, with Bader's analysis of the density", "program": "our DFT code", "known_error": "In our tests on over 100 crystals, our DFT code's and VASP's mean charges of an element differed by 0.01 e in the median, and by about 0.3 e at most, in perchlorates, where our DFT code's match a calculation with all the electrons."}, "notes": ["Sites are numbered by element in the order of the structure's list, and are given only where an element's atoms differ by 0.05 e or more.", "A Bader charge is not an oxidation state: in a salt it's usually smaller, and in an alloy it also counts how the atoms share the space.", "Our own script averages the atoms' charges, and gives any maximum of the density on a bond between two like atoms of a non-metal or metalloid to those atoms.", "Electrons between the atoms, as in an electride, count as an atom's unless the density has a maximum there."], "structure": {"cell": {"a": 3.646, "b": 5.653, "c": 6.787, "alpha": 80.2, "beta": 81.98, "gamma": 89.41}, "sites": [["La", "2i", 0.1725, 0.0414, 0.2329], ["Mg", "2i", 0.292, 0.4468, 0.8397], ["N", "2i", 0.2368, 0.727, 0.0287], ["N", "2i", 0.3575, 0.2252, 0.568], ["N", "2i", 0.3785, 0.7448, 0.568]], "relaxed_in": "r²SCAN", "starting_structure": "a calculated one from the Alexandria database"}, "values": {"mean_charges_e": {"La": 1.8, "Mg": 1.68, "N": -1.16}, "charges_of_unlike_sites_e": {"N1": -2.09, "N2": -0.69, "N3": -0.7}, "mean_basin_volumes_Å3": {"La": 18.7, "Mg": 5.5, "N": 14.7}}, "ground_state": {"method": "r²SCAN", "program": "our DFT code", "energy_above_hull_meV_per_atom": 107, "magnetic_order": "none"}, "run_times": {"this_property": ["Our DFT code, r²SCAN single point with Bader charges (10 atoms, 660 k-points): 21 s on 16 vCPUs (AMD EPYC)."]}}